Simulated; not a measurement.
{"series": "HfO2 with n uncompensated anion vacancies, in a cell of 32 formula units, as a (111) film at 0% strain", "what_changes": "the number n", "about": "These values are gathered from the members' own records, and the series may have further members that aren't given here. A pair of members is compared in the methods that have both. The methods disagree on it if two put it in opposite orders, each by more than any stated margin, and it's otherwise too close to tell if one is within that margin. Signs are counted likewise. A percentage is null where the mean size is within the margin. Agreement between methods doesn't show that they're right.", "quantities": [{"quantity": "the monoclinic (P2₁/c) phase's energy over that of the polar phase in the film's named orientation, in meV per formula unit", "methods_and_checks": ["DFT, from structures that the learned potential PET-MAD proposed. Each semilocal functional has its own relaxations, and any other method is a single point on those of r²SCAN+rVV10. A film is a bulk cell, strained from its own composition's stress-free polar phase. This phase takes its lowest orientation on that plane in r²SCAN+rVV10, while the polar one that it's set against isn't turned. The other methods mostly keep that orientation, which needn't be their lowest. The nearest checks against measurements follow, for r²SCAN+rVV10. The tetragonal phase's energy over the monoclinic's at 0 K, against the heats of that change in hot HfO2 and ZrO2: 28% too high on 2 values (mark 30%); the change is 98% off. This missed our marks. Whether the dopants with which one lab found a high remanent polarisation (Y, La, Sr, Ba, Nd, Sm and Er) favour polar over monoclinic HfO2, at 6.25%, more than those with a low one (Al, Ga, In, Mg, Co and Ni): 42 of 42 pairs go the right way. This met our marks. The order within either group wasn't tested. Which way HfO2's phases move with more Y, Sr, Ba, Mg or Ce, against experiment: 5 of 6 go the right way. This met our marks. The wrong one is Mg's."], "members": [{"member": "n = 0 (Hf32O64)", "note": "Its own record lists a doubt. The cell that is listed as the monoclinic phase is strongly distorted, and lies 28% of the way to the tetragonal phase.", "r²SCAN": 24.4, "PBEsol": 35.7, "LDA": 58.4, "HSE06": 9.7}, {"member": "n = 1 (Hf32O63)", "note": "Its own record lists a doubt. The cell that is listed as the monoclinic phase is strongly distorted, and lies 28% of the way to the tetragonal phase.", "r²SCAN": 29.4, "PBEsol": 40.1, "LDA": 62.4, "HSE06": 13.6}, {"member": "n = 2 (Hf32O62)", "note": "Its own record lists a doubt. The cell that is listed as the monoclinic phase is strongly distorted, and lies 29% of the way to the tetragonal phase.", "r²SCAN": 32.5, "PBEsol": 41.5, "LDA": 60.4, "HSE06": 16.0}]}, {"quantity": "the tetragonal (P4₂/nmc) phase's energy over that of the polar phase in the film's named orientation, in meV per formula unit", "methods_and_checks": ["DFT, from structures that the learned potential PET-MAD proposed. Each semilocal functional has its own relaxations, and any other method is a single point on those of r²SCAN+rVV10. A film is a bulk cell, strained from its own composition's stress-free polar phase. This phase takes its lowest orientation on that plane in r²SCAN+rVV10, while the polar one that it's set against isn't turned. The other methods mostly keep that orientation, which needn't be their lowest. The nearest checks against measurements follow, for r²SCAN+rVV10. The tetragonal phase's energy over the monoclinic's at 0 K, against the heats of that change in hot HfO2 and ZrO2: 28% too high on 2 values (mark 30%); the change is 98% off. This missed our marks. Whether the dopants with which one lab found a high remanent polarisation (Y, La, Sr, Ba, Nd, Sm and Er) favour polar over monoclinic HfO2, at 6.25%, more than those with a low one (Al, Ga, In, Mg, Co and Ni): 42 of 42 pairs go the right way. This met our marks. The order within either group wasn't tested. Which way HfO2's phases move with more Y, Sr, Ba, Mg or Ce, against experiment: 5 of 6 go the right way. This met our marks. The wrong one is Mg's."], "members": [{"member": "n = 0 (Hf32O64)", "r²SCAN+rVV10": 81.8, "r²SCAN": 83.0, "PBEsol": 75.9, "LDA": 69.6, "HSE06": 77.7}, {"member": "n = 1 (Hf32O63)", "r²SCAN+rVV10": 78.2, "r²SCAN": 79.4, "PBEsol": 73.4, "LDA": 67.0, "HSE06": 74.0}, {"member": "n = 2 (Hf32O62)", "note": "Its own record lists a doubt. Of the Hf and Zr that could have eight bonds in the tetragonal cell, fewer keep them in r²SCAN (38%) than in r²SCAN+rVV10 (88%). So that cell has distorted there, and part of the difference between the functionals is one of structure.", "r²SCAN+rVV10": 73.4, "PBEsol": 68.3, "LDA": 62.8, "HSE06": 67.9}]}, {"quantity": "the best-oriented polar phase's energy over that of the polar phase in the film's named orientation, in meV per formula unit", "methods_and_checks": ["DFT, from structures that the learned potential PET-MAD proposed. Each semilocal functional has its own relaxations, and any other method is a single point on those of r²SCAN+rVV10. A film is a bulk cell, strained from its own composition's stress-free polar phase. This phase takes its lowest orientation on that plane in r²SCAN+rVV10, while the polar one that it's set against isn't turned. The other methods mostly keep that orientation, which needn't be their lowest. The nearest checks against measurements follow, for r²SCAN+rVV10. The tetragonal phase's energy over the monoclinic's at 0 K, against the heats of that change in hot HfO2 and ZrO2: 28% too high on 2 values (mark 30%); the change is 98% off. This missed our marks. Whether the dopants with which one lab found a high remanent polarisation (Y, La, Sr, Ba, Nd, Sm and Er) favour polar over monoclinic HfO2, at 6.25%, more than those with a low one (Al, Ga, In, Mg, Co and Ni): 42 of 42 pairs go the right way. This met our marks. The order within either group wasn't tested. Which way HfO2's phases move with more Y, Sr, Ba, Mg or Ce, against experiment: 5 of 6 go the right way. This met our marks. The wrong one is Mg's."], "members": [{"member": "n = 0 (Hf32O64)", "r²SCAN+rVV10": 0.0, "r²SCAN": 0.0, "PBEsol": 0.0, "LDA": 0.0, "HSE06": 0.0}, {"member": "n = 1 (Hf32O63)", "r²SCAN+rVV10": 0.0, "r²SCAN": 0.0, "PBEsol": 0.0, "LDA": 0.0, "HSE06": 0.2}, {"member": "n = 2 (Hf32O62)", "r²SCAN+rVV10": 0.0, "r²SCAN": 0.0, "PBEsol": 0.0, "LDA": 0.0, "HSE06": 0.0}], "agreement": {"margin": 2.0, "all methods": {"on_each_member's_sign": {"agree": 0, "disagree": 0, "too_close_to_tell": 3}, "on_each_pair's_order": {"agree": 0, "disagree": 0, "too_close_to_tell": 3}}, "r²SCAN against r²SCAN+rVV10": {"on_each_member's_sign": {"agree": 0, "disagree": 0, "too_close_to_tell": 3}, "on_each_pair's_order": {"agree": 0, "disagree": 0, "too_close_to_tell": 3}, "mean_difference": 0.0, "mean_absolute_difference_as_percent_of_the_mean_size": null, "mean_absolute_difference_in_changes_between_members_as_percent_of_their_mean_size": null}, "PBEsol against r²SCAN+rVV10": {"on_each_member's_sign": {"agree": 0, "disagree": 0, "too_close_to_tell": 3}, "on_each_pair's_order": {"agree": 0, "disagree": 0, "too_close_to_tell": 3}, "mean_difference": 0.0, "mean_absolute_difference_as_percent_of_the_mean_size": null, "mean_absolute_difference_in_changes_between_members_as_percent_of_their_mean_size": null}, "LDA against r²SCAN+rVV10": {"on_each_member's_sign": {"agree": 0, "disagree": 0, "too_close_to_tell": 3}, "on_each_pair's_order": {"agree": 0, "disagree": 0, "too_close_to_tell": 3}, "mean_difference": 0.0, "mean_absolute_difference_as_percent_of_the_mean_size": null, "mean_absolute_difference_in_changes_between_members_as_percent_of_their_mean_size": null}, "HSE06 against r²SCAN+rVV10": {"on_each_member's_sign": {"agree": 0, "disagree": 0, "too_close_to_tell": 3}, "on_each_pair's_order": {"agree": 0, "disagree": 0, "too_close_to_tell": 3}, "mean_difference": 0.0667, "mean_absolute_difference_as_percent_of_the_mean_size": null, "mean_absolute_difference_in_changes_between_members_as_percent_of_their_mean_size": null}}}, {"quantity": "the polar phase's gap, in eV", "methods_and_checks": ["DFT, from structures that the learned potential PET-MAD proposed. Each semilocal functional has its own relaxations, and any other method is a single point on those of r²SCAN+rVV10. A film is a bulk cell, strained from its own composition's stress-free polar phase. The gap counts a defect's level. The nearest checks against measurements follow. The HSE06 gap, against a film of Hf0.5Zr0.5O2: 6% too high on 1 value (mark 10%). This met our marks."], "members": [{"member": "n = 0 (Hf32O64)", "r²SCAN+rVV10": 4.98, "r²SCAN": 4.98, "PBEsol": 4.38, "LDA": 4.37, "HSE06": 6.14}, {"member": "n = 1 (Hf32O63)", "r²SCAN+rVV10": 2.09, "r²SCAN": 2.08, "PBEsol": 1.72, "LDA": 1.67, "HSE06": 2.76}, {"member": "n = 2 (Hf32O62)", "r²SCAN+rVV10": 1.6, "r²SCAN": 1.58, "PBEsol": 1.3, "LDA": 1.28, "HSE06": 2.17}], "agreement": {"margin": 0.03, "all methods": {"on_each_member's_sign": {"agree": 3, "disagree": 0}, "on_each_pair's_order": {"agree": 3, "disagree": 0}}, "r²SCAN against r²SCAN+rVV10": {"on_each_member's_sign": {"agree": 3, "disagree": 0}, "on_each_pair's_order": {"agree": 3, "disagree": 0}, "mean_difference": -0.01, "mean_absolute_difference_as_percent_of_the_mean_size": 0.3, "mean_absolute_difference_in_changes_between_members_as_percent_of_their_mean_size": 0.6}, "PBEsol against r²SCAN+rVV10": {"on_each_member's_sign": {"agree": 3, "disagree": 0}, "on_each_pair's_order": {"agree": 3, "disagree": 0}, "mean_difference": -0.423, "mean_absolute_difference_as_percent_of_the_mean_size": 14.6, "mean_absolute_difference_in_changes_between_members_as_percent_of_their_mean_size": 8.9}, "LDA against r²SCAN+rVV10": {"on_each_member's_sign": {"agree": 3, "disagree": 0}, "on_each_pair's_order": {"agree": 3, "disagree": 0}, "mean_difference": -0.45, "mean_absolute_difference_as_percent_of_the_mean_size": 15.6, "mean_absolute_difference_in_changes_between_members_as_percent_of_their_mean_size": 8.6}, "HSE06 against r²SCAN+rVV10": {"on_each_member's_sign": {"agree": 3, "disagree": 0}, "on_each_pair's_order": {"agree": 3, "disagree": 0}, "mean_difference": 0.8, "mean_absolute_difference_as_percent_of_the_mean_size": 27.7, "mean_absolute_difference_in_changes_between_members_as_percent_of_their_mean_size": 17.5}}}, {"quantity": "the barrier to uniform reversal by the tetragonal structure, in meV per formula unit", "methods_and_checks": ["DFT, from structures that the learned potential PET-MAD proposed. Each semilocal functional has its own relaxations, and any other method is a single point on those of r²SCAN+rVV10. A film is a bulk cell, strained from its own composition's stress-free polar phase. A barrier is its top over the starting state, so it leaves out the larger climb from any lower structure on the way. Barriers have no measured values. The nearest checks against measurements follow, for r²SCAN+rVV10. The steepest slope of a uniform reversal's energy against its polarisation, on the route where it's least, against the coercive fields along c of (111) HfO2 films with Ce, Y or Zr: 7.7 times as large on 5 values (mark 50%). This missed our marks. Films switch by nuclei and moving walls."], "members": [{"member": "n = 0 (Hf32O64)", "r²SCAN+rVV10": 86.2, "r²SCAN": 85.0, "PBEsol": 80.4, "LDA": 79.7, "HSE06": 81.0}, {"member": "n = 1 (Hf32O63)", "r²SCAN+rVV10": 83.5, "r²SCAN": 82.1, "PBEsol": 78.7, "LDA": 78.1, "HSE06": 77.9}, {"member": "n = 2 (Hf32O62)", "r²SCAN+rVV10": 82.2, "r²SCAN": 82.4, "PBEsol": 78.2, "LDA": 76.4, "HSE06": 76.0}], "agreement": {"margin": 2.0, "all methods": {"on_each_member's_sign": {"agree": 3, "disagree": 0}, "on_each_pair's_order": {"agree": 1, "disagree": 0, "too_close_to_tell": 2}}, "r²SCAN against r²SCAN+rVV10": {"on_each_member's_sign": {"agree": 3, "disagree": 0}, "on_each_pair's_order": {"agree": 2, "disagree": 0, "too_close_to_tell": 1}, "mean_difference": -0.8, "mean_absolute_difference_as_percent_of_the_mean_size": 1.1, "mean_absolute_difference_in_changes_between_members_as_percent_of_their_mean_size": 40.0}, "PBEsol against r²SCAN+rVV10": {"on_each_member's_sign": {"agree": 3, "disagree": 0}, "on_each_pair's_order": {"agree": 1, "disagree": 0, "too_close_to_tell": 2}, "mean_difference": -4.87, "mean_absolute_difference_as_percent_of_the_mean_size": 5.8, "mean_absolute_difference_in_changes_between_members_as_percent_of_their_mean_size": 45.0}, "LDA against r²SCAN+rVV10": {"on_each_member's_sign": {"agree": 3, "disagree": 0}, "on_each_pair's_order": {"agree": 1, "disagree": 0, "too_close_to_tell": 2}, "mean_difference": -5.9, "mean_absolute_difference_as_percent_of_the_mean_size": 7.0, "mean_absolute_difference_in_changes_between_members_as_percent_of_their_mean_size": 27.5}, "HSE06 against r²SCAN+rVV10": {"on_each_member's_sign": {"agree": 3, "disagree": 0}, "on_each_pair's_order": {"agree": 2, "disagree": 0, "too_close_to_tell": 1}, "mean_difference": -5.67, "mean_absolute_difference_as_percent_of_the_mean_size": 6.7, "mean_absolute_difference_in_changes_between_members_as_percent_of_their_mean_size": 25.0}}}, {"quantity": "the barrier to uniform reversal across the cation planes, in meV per formula unit", "methods_and_checks": ["DFT, from structures that the learned potential PET-MAD proposed. Each semilocal functional has its own relaxations, and any other method is a single point on those of r²SCAN+rVV10. A film is a bulk cell, strained from its own composition's stress-free polar phase. A barrier is its top over the starting state, so it leaves out the larger climb from any lower structure on the way. Barriers have no measured values. The nearest checks against measurements follow, for r²SCAN+rVV10. The steepest slope of a uniform reversal's energy against its polarisation, on the route where it's least, against the coercive fields along c of (111) HfO2 films with Ce, Y or Zr: 7.7 times as large on 5 values (mark 50%). This missed our marks. Films switch by nuclei and moving walls."], "members": [{"member": "n = 0 (Hf32O64)", "r²SCAN+rVV10": 171.1, "r²SCAN": 184.4, "PBEsol": 173.4, "LDA": 171.7, "HSE06": 200.3}, {"member": "n = 1 (Hf32O63)", "r²SCAN+rVV10": 163.5, "r²SCAN": 177.6, "PBEsol": 163.7, "LDA": 158.8, "HSE06": 192.9}, {"member": "n = 2 (Hf32O62)", "r²SCAN+rVV10": 153.4, "r²SCAN": 168.3, "PBEsol": 153.1, "LDA": 147.4, "HSE06": 183.5}], "agreement": {"margin": 2.0, "all methods": {"on_each_member's_sign": {"agree": 3, "disagree": 0}, "on_each_pair's_order": {"agree": 3, "disagree": 0}}, "r²SCAN against r²SCAN+rVV10": {"on_each_member's_sign": {"agree": 3, "disagree": 0}, "on_each_pair's_order": {"agree": 3, "disagree": 0}, "mean_difference": 14.1, "mean_absolute_difference_as_percent_of_the_mean_size": 8.7, "mean_absolute_difference_in_changes_between_members_as_percent_of_their_mean_size": 9.0}, "PBEsol against r²SCAN+rVV10": {"on_each_member's_sign": {"agree": 3, "disagree": 0}, "on_each_pair's_order": {"agree": 3, "disagree": 0}, "mean_difference": 0.733, "mean_absolute_difference_as_percent_of_the_mean_size": 0.6, "mean_absolute_difference_in_changes_between_members_as_percent_of_their_mean_size": 14.7}, "LDA against r²SCAN+rVV10": {"on_each_member's_sign": {"agree": 3, "disagree": 0}, "on_each_pair's_order": {"agree": 3, "disagree": 0}, "mean_difference": -3.37, "mean_absolute_difference_as_percent_of_the_mean_size": 2.3, "mean_absolute_difference_in_changes_between_members_as_percent_of_their_mean_size": 37.3}, "HSE06 against r²SCAN+rVV10": {"on_each_member's_sign": {"agree": 3, "disagree": 0}, "on_each_pair's_order": {"agree": 3, "disagree": 0}, "mean_difference": 29.6, "mean_absolute_difference_as_percent_of_the_mean_size": 18.2, "mean_absolute_difference_in_changes_between_members_as_percent_of_their_mean_size": 5.1}}}, {"quantity": "the barrier on the lowest free path found, in meV per formula unit", "methods_and_checks": ["DFT, from structures that the learned potential PET-MAD proposed. Each semilocal functional has its own relaxations, and any other method is a single point on those of r²SCAN+rVV10. A film is a bulk cell, strained from its own composition's stress-free polar phase. A barrier is its top over the starting state, so it leaves out the larger climb from any lower structure on the way. On a free path the rows of atoms needn't reverse in step, so its barrier depends on the cell's size. The main method is r²SCAN+rVV10. The other methods have only the saddle that is highest in the main one. Barriers have no measured values. The nearest checks against measurements follow, for r²SCAN+rVV10. The steepest slope of a uniform reversal's energy against its polarisation, on the route where it's least, against the coercive fields along c of (111) HfO2 films with Ce, Y or Zr: 7.7 times as large on 5 values (mark 50%). This missed our marks. Films switch by nuclei and moving walls."], "members": [{"member": "n = 0 (Hf32O64)", "r²SCAN+rVV10": 62.4, "r²SCAN": 66.7, "PBEsol": 61.2, "LDA": 61.1}, {"member": "n = 1 (Hf32O63)", "r²SCAN+rVV10": 56.1, "r²SCAN": 56.3, "PBEsol": 52.2, "LDA": 55.2, "HSE06": 54.9}, {"member": "n = 2 (Hf32O62)", "r²SCAN+rVV10": 53.6, "r²SCAN": 53.8, "PBEsol": 49.7, "LDA": 52.6, "HSE06": 52.1}]}, {"quantity": "the polarisation that reverses by the tetragonal structure, in μC/cm²", "methods_and_checks": ["DFT, from structures that the learned potential PET-MAD proposed. Each semilocal functional has its own relaxations, and any other method is a single point on those of r²SCAN+rVV10. A film is a bulk cell, strained from its own composition's stress-free polar phase. The nearest checks against measurements follow, for r²SCAN+rVV10. The polarisation by the tetragonal route, against spontaneous ones inferred from Y-doped HfO2 films: 12% off on 3 values (mark 20%). This met our marks. That polarisation, against √3 times the remanent one of (111) HfO2 films with Ce, Y or Zr: 2.1 times as large on 5 values (mark 20%); the changes are 46% off; 2 of 2 go the right way. This missed our marks. A remanent value counts only the part of a film that is polar and switches."], "members": [{"member": "n = 0 (Hf32O64)", "r²SCAN+rVV10": 53.9, "r²SCAN": 52.1, "PBEsol": 54.4, "LDA": 56.8}, {"member": "n = 1 (Hf32O63)", "r²SCAN+rVV10": 54.6, "r²SCAN": 52.7, "PBEsol": 55.1, "LDA": 57.6}, {"member": "n = 2 (Hf32O62)", "r²SCAN+rVV10": 55.3, "r²SCAN": 53.2, "PBEsol": 55.8, "LDA": 58.3}], "agreement": {"margin": 0.3, "all methods": {"on_each_member's_sign": {"agree": 3, "disagree": 0}, "on_each_pair's_order": {"agree": 3, "disagree": 0}}, "r²SCAN against r²SCAN+rVV10": {"on_each_member's_sign": {"agree": 3, "disagree": 0}, "on_each_pair's_order": {"agree": 3, "disagree": 0}, "mean_difference": -1.93, "mean_absolute_difference_as_percent_of_the_mean_size": 3.5, "mean_absolute_difference_in_changes_between_members_as_percent_of_their_mean_size": 21.4}, "PBEsol against r²SCAN+rVV10": {"on_each_member's_sign": {"agree": 3, "disagree": 0}, "on_each_pair's_order": {"agree": 3, "disagree": 0}, "mean_difference": 0.5, "mean_absolute_difference_as_percent_of_the_mean_size": 0.9, "mean_absolute_difference_in_changes_between_members_as_percent_of_their_mean_size": 0.0}, "LDA against r²SCAN+rVV10": {"on_each_member's_sign": {"agree": 3, "disagree": 0}, "on_each_pair's_order": {"agree": 3, "disagree": 0}, "mean_difference": 2.97, "mean_absolute_difference_as_percent_of_the_mean_size": 5.4, "mean_absolute_difference_in_changes_between_members_as_percent_of_their_mean_size": 7.1}}}, {"quantity": "the polarisation that reverses across the cation planes, in μC/cm²", "methods_and_checks": ["DFT, from structures that the learned potential PET-MAD proposed. Each semilocal functional has its own relaxations, and any other method is a single point on those of r²SCAN+rVV10. A film is a bulk cell, strained from its own composition's stress-free polar phase. The nearest checks against measurements follow, for r²SCAN+rVV10. The polarisation by the tetragonal route, against spontaneous ones inferred from Y-doped HfO2 films: 12% off on 3 values (mark 20%). This met our marks. That polarisation, against √3 times the remanent one of (111) HfO2 films with Ce, Y or Zr: 2.1 times as large on 5 values (mark 20%); the changes are 46% off; 2 of 2 go the right way. This missed our marks. A remanent value counts only the part of a film that is polar and switches."], "members": [{"member": "n = 0 (Hf32O64)", "r²SCAN+rVV10": 68.1, "r²SCAN": 69.3, "PBEsol": 67.7, "LDA": 67.4}, {"member": "n = 1 (Hf32O63)", "r²SCAN+rVV10": 67.5, "r²SCAN": 68.8, "PBEsol": 67.1, "LDA": 66.6}, {"member": "n = 2 (Hf32O62)", "r²SCAN+rVV10": 66.9, "r²SCAN": 68.2, "PBEsol": 66.4, "LDA": 65.9}], "agreement": {"margin": 0.3, "all methods": {"on_each_member's_sign": {"agree": 3, "disagree": 0}, "on_each_pair's_order": {"agree": 3, "disagree": 0}}, "r²SCAN against r²SCAN+rVV10": {"on_each_member's_sign": {"agree": 3, "disagree": 0}, "on_each_pair's_order": {"agree": 3, "disagree": 0}, "mean_difference": 1.27, "mean_absolute_difference_as_percent_of_the_mean_size": 1.9, "mean_absolute_difference_in_changes_between_members_as_percent_of_their_mean_size": 8.3}, "PBEsol against r²SCAN+rVV10": {"on_each_member's_sign": {"agree": 3, "disagree": 0}, "on_each_pair's_order": {"agree": 3, "disagree": 0}, "mean_difference": -0.433, "mean_absolute_difference_as_percent_of_the_mean_size": 0.6, "mean_absolute_difference_in_changes_between_members_as_percent_of_their_mean_size": 8.3}, "LDA against r²SCAN+rVV10": {"on_each_member's_sign": {"agree": 3, "disagree": 0}, "on_each_pair's_order": {"agree": 3, "disagree": 0}, "mean_difference": -0.867, "mean_absolute_difference_as_percent_of_the_mean_size": 1.3, "mean_absolute_difference_in_changes_between_members_as_percent_of_their_mean_size": 25.0}}}]}